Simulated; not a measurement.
{"formula": "Zr3Co6Ge2", "space_group": "Im-3m", "property": "electric field gradients and quadrupole couplings", "method": {"name": "r²SCAN", "program": "dft", "known_error": "In our tests on 74 crystals, none a known magnet or with a U, 83 quadrupole couplings lay typically 10% from the measured ones, but small ones can be far off, and in four salts with nearly degenerate d orbitals Fe's Mössbauer splittings were mostly 1.6 to 3 times too large."}, "notes": ["The gradients are for atoms at rest. Vzz is the tensor's principal value of largest size. A coupling is the size of eQVzz/h, for the isotope's tabulated quadrupole moment Q (Stone, IAEA, INDC(NDS)-0833, 2021).", "The gradients are those of the magnetic state, whose order, uneven filling of the orbitals or slight distortion can give a site a gradient or an asymmetry that the structure's symmetry forbids. Where it makes a site's atoms differ, the largest is given. An NQR line leaves out the hyperfine field of that order, which would split it.", "The remaining notes are on the crystal's structure and ground state.", "r²SCAN puts the magnetic metals Cr, Fe and Co too low in energy beside many of their compounds, so one that has been made can seem unstable, most of all where that element is among its competing phases.", "r²SCAN can give a metal moments that are too large, or that the real one lacks, and can choose the wrong order."], "caution": "Some of these results are doubtful; see the notes after them.", "structure": {"cell": {"a": 8.595}, "sites": [["Zr", "12e", 0.284, 0, 0], ["Co", "24h", 0, 0.3418, 0.3418], ["Ge", "8c", 0.25, 0.25, 0.25]], "relaxed_in": "r²SCAN", "starting_structure": "a calculated one from the Alexandria database"}, "values": {"sites": {"Zr": {"Vzz_1e21_V_per_m2": 0.78, "asymmetry": 0.0, "isotope": "91Zr", "quadrupole_coupling_size_MHz": 3.3, "highest_NQR_line_MHz": 0.991}, "Co": {"Vzz_1e21_V_per_m2": 1.76, "asymmetry": 0.82, "Vzz_axis": "along ⟨110⟩", "isotope": "59Co", "quadrupole_coupling_size_MHz": 17.8, "highest_NQR_line_MHz": 3.55}, "Ge": {"Vzz_1e21_V_per_m2": 8.23, "asymmetry": 0.0, "isotope": "73Ge", "quadrupole_coupling_size_MHz": 39.0, "highest_NQR_line_MHz": 6.5}}}, "ground_state": {"method": "r²SCAN", "program": "dft", "energy_above_hull_meV_per_atom": 74, "magnetic_order": "ferromagnetic"}, "notes_on_the_results": {"notes": ["By Löwdin's projections, Co's d orbitals hold 7.78 electrons, and dxy + dx²−y² − (dxz + dyz)/2 − dz² is −0.06, with z along the axis of Vzz. These counts move charge from anions to cations, so they compare only between sites with like neighbours, and to about 0.03 electron. A positive imbalance makes Vzz more positive, but uneven p orbitals, which aren't counted, often outweigh it.", "At Zr and Ge, a coarser mesh of k-points may change the gradient by up to a quarter, or by 0.04 × 10²¹ V/m² where it is small.", "Where the asymmetry is near 1, Vzz's sign and axis say little."]}, "run_times": {"this_property": ["r²SCAN single point with electric field gradients, 2 runs (22 atoms, spin-polarised): 53 s (7×7×7 k-mesh) and 87 s (9×9×9 k-mesh) on 16 vCPUs (Intel Xeon).", "r²SCAN single point (22 atoms, 256 k-points, spin-polarised): 56 s on 16 vCPUs (Intel Xeon).", "Together these used 52 vCPU-minutes."]}}